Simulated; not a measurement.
{"formula": "BiAuOTe", "space_group": "P4/nmm", "property": "lattice thermal conductivity", "of": {"temperature_K": 300}, "method": {"name": "harmonic phonons by finite displacements in r²SCAN", "program": "Our DFT code for the forces and phonopy 4.13 for the interpolation, with our own scripts for the force constants and sums", "known_error": "In our tests of r²SCAN, 11 of 136 crystals with a measured structure had an imaginary mode, and in 7 crystals whose lowest mode was at 20i to 73i cm⁻¹, VASP's lay within 9 cm⁻¹ of it."}, "notes": ["The vibrations are calculated without spin–orbit coupling, which can shift them with such heavy atoms.", "The remaining notes are on the crystal's structure and ground state.", "The ground state's two gaps alone don't show whether spin–orbit coupling has inverted the bands.", "Without spin–orbit coupling, the gap in r²SCAN of a compound of Pb, Bi or Po can be far wider than the real one, as it is in PbTe and Bi₂Te₃.", "With spin–orbit coupling a gap in r²SCAN is usually too narrow, unless the bands are inverted, so it needn't be nearer the real one than the gap without."], "caution": "Some of these results are doubtful; see the notes after them.", "values": {"conductivity_W_per_m_K": null}, "structure": {"origin_choice": 2, "cell": {"a": 4.054, "c": 10.251}, "sites": [["Bi", "2c", 0.25, 0.25, 0.3812], ["Au", "2a", 0.75, 0.25, 0], ["O", "2b", 0.75, 0.25, 0.5], ["Te", "2c", 0.25, 0.25, 0.795]], "relaxed_in": "r²SCAN", "starting_structure": "a calculated one from the Open Quantum Materials Database"}, "ground_state": {"method": "r²SCAN", "program": "our DFT code", "energy_above_hull_meV_per_atom": 99, "magnetic_order": "none"}, "notes_on_the_results": {"notes": ["No conductivity was calculated, since the Boltzmann equation needs every phonon to be real.", "With so small a gap the electrons are smeared by 0.15 eV, as a metal's are, which can put some of them across it.", "There are imaginary modes at 4 of the 6 wavevectors that were calculated. The lowest calculated mode is 58i cm⁻¹ at Γ. It has 61% of its kinetic energy on Te and 31% on Au, and moves the atoms mostly perpendicular to c. Te moves furthest. So the crystal would distort at 0 K, unless zero-point motion prevents it. Heat can make such a structure stable, which harmonic phonons can't show."]}, "run_times": {"this_property": ["Our DFT code, r²SCAN single point (8 atoms, 576 k-points): 25 s on 4 vCPUs (Intel Xeon).", "Our DFT code, r²SCAN single point, 23 runs: from 15 s (8 atoms, 576 k-points) to 93 s (16 atoms, 288 k-points) on 16 vCPUs, summing to 21 min.", "phonopy, phonon spectrum and thermal properties from given force constants (8 atoms): 1 s on 4 vCPUs (AMD EPYC).", "phonopy, phonon density of states from given force constants (8 atoms): 1 s on 4 vCPUs (AMD EPYC).", "Together these used 5.6 vCPU-hours."]}}